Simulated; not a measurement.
{"formula": "CdGaPS", "space_group": "R3m", "property": "piezoelectric response", "method": {"name": "r²SCAN, from the Berry phases and stresses of strained cells, the Born charges and the vibrations at Γ, at 0 K", "program": "dft", "known_error": "In our tests of r²SCAN on three crystals like wurtzite, d₃₃ was 2 to 20% from the measured one, and a soft crystal's coefficients, or those whose electrons' and atoms' parts largely cancel, can be much further off."}, "notes": ["The coefficients are the independent ones of one domain, in Voigt's notation, with x along a and y in the plane of a and b. e is for a held strain, and d for a free crystal.", "The remaining notes are on the crystal's structure and ground state.", "The gap in r²SCAN is typically 20 to 30% too narrow, by our tests."], "caution": "Some of these results are doubtful; see the notes after them.", "structure": {"cell": {"a": 3.949, "c": 19.997}, "sites": [["Cd", "3a", 0, 0, 0], ["Ga", "3a", 0, 0, 0.4949], ["P", "3a", 0, 0, 0.1261], ["S", "3a", 0, 0, 0.6112]], "relaxed_in": "r²SCAN", "starting_structure": "a calculated one, made by putting other elements into a structure from the Materials Project or the Crystallography Open Database and relaxing it with the learned potential PET-OMat"}, "values": {"largest_longitudinal_e_C_per_m2": 0.15, "largest_longitudinal_d_pC_per_N": 1.6, "largest_shear_d_pC_per_N": 2.5, "size_of_hydrostatic_d_pC_per_N": 0.3, "largest_longitudinal_g_mV_m_per_N": 16.7, "largest_thickness_coupling_k2_percent": 0.2, "largest_shear_thickness_coupling_k2_percent": 0.3, "largest_clamped_film_e31f_C_per_m2": 0.13, "largest_harvesting_figure_GPa": 0.2, "e_C_per_m2": {"e15": -0.06, "e22": -0.04, "e31": -0.09, "e33": 0.15}, "d_pC_per_N": {"d15": -2.1, "d22": -0.3, "d31": -0.9, "d33": 1.6}, "elastic_constants_GPa": {"C11": 121, "C12": 44.5, "C13": 43.5, "C33": 150, "C44": 28.6, "C14": -10.6}}, "ground_state": {"method": "r²SCAN", "program": "dft", "energy_above_hull_meV_per_atom": 39, "magnetic_order": "none"}, "notes_on_the_results": {"notes": ["The longitudinal e is largest in size along c, at +0.15 C/m². Of that, −0.78 comes from the electrons with the atoms held, and +0.93 from the atoms' shifts, to which the vibration at 308 cm⁻¹ (37% S, 31% P and 29% Ga, by kinetic energy) gives +0.87.", "A plate's most nearly longitudinal thickness vibration has a coupling k² of up to 0.2%, with the plate's normal along c. Along it, the static permittivity with the cell held is 10.6, and the stiffness against stretching is 150 GPa. A shear thickness vibration's k² is up to 0.3%, with the normal along (x, y, z) = (0.00, 0.57, 0.82). Its motion is along (x, y, z) = (0.00, 0.86, −0.50), with an e of 0.11 C/m² in size and a stiffness at zero field of 46.9 GPa. The static permittivity along that normal is 10.5.", "In a film that its substrate holds in the plane, the transverse coefficient e₃₁,f, which is the charge on its faces for a stretch in the plane, is up to 0.13 C/m² in size, with the film's normal along (x, y, z) = (0.03, 0.00, 1.00). With that normal, e₃₁,f is −0.13 C/m² for any stretch in the plane. Of the −0.13, +0.63 comes from the electrons with the atoms held, and −0.76 from the atoms' shifts, to which the vibration at 308 cm⁻¹ (37% S, 31% P and 29% Ga, by kinetic energy) gives −0.66. The harvesting figure e₃₁,f²/ε is up to 0.2 GPa, with the normal along (x, y, z) = (0.00, 0.04, 1.00), where the film's relative permittivity is 10.6.", "In size, the largest longitudinal d is 1.6 pC/N, along c. The largest voltage coefficient g of a plate with electrodes on its faces, which is d over the free crystal's permittivity, both along its normal, is 16.7 mV m/N, along c. The largest shear coefficient of any cut is 2.5 pC/N in size, with the field along (x, y, z) = (0.00, 0.52, 0.85), and the shear in a plane that contains the field. The hydrostatic coefficient, which is the polarisation that an equal pressure on all sides gives, is 0.3 pC/N in size. For a field along the polar axis, in whichever sense gives the larger result, the least of the three principal strain coefficients is −0.9 pC/N.", "The electrons' and the atoms' parts largely cancel, so e and the figures that follow from it are rough."]}, "run_times": {"this_property": ["r²SCAN DFPT Γ-point phonons, permittivity and Born charges with their ground state (4 atoms, 196 k-points, 784-point k-mesh for the density and further k-points of its own for the field's response): 95 s on 4 vCPUs (AMD EPYC).", "r²SCAN single point with Berry-phase polarisation, 5 runs (4 atoms, 9×9×9 k-mesh): 22 to 48 s each on 4 vCPUs (AMD EPYC), summing to 3.0 min.", "Together these used 18 vCPU-minutes."]}}